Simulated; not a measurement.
{"formula": "Ba3RhAg", "space_group": "P2_1/m", "property": "orbital make-up of the electronic states", "method": {"name": "r²SCAN, with Löwdin's projections of the states", "program": "our DFT code", "known_error": "In our tests on 61 crystals, our DFT code and VASP agreed within 0.05 eV on a centre and 1 point on a share nine times in ten, but another choice of orbitals often changes a share by 10 to 60% of itself, and typically moves a centre by 0.1 eV, or by 0.3 for an early metal's d and 0.7 for a metal's p."}, "notes": ["Our DFT code projects the states on free atoms' orbitals, made orthogonal by Löwdin's method, and our own script averages over energy, so counts and shares are approximate.", "A shell's centre is the mean energy of the middle 80% of its filled states, over all its element's atoms, and its marks are the means around their 10% and 90% points. Its count includes its share of the bonds, so a formally empty shell has one too.", "Energies are from the Fermi level, and states are counted down to −12 eV, or −17 for Ba 5p. A shell may have gaps between its marks, so its centre is a mean and needn't be a level. Weight in a distant band can pull a mark far out, and the centre too.", "Densities of states are of both spins, and are converged to about 5%, except beside narrow peaks and in dips. Those at the Fermi level are averaged over about 0.1 eV, so beside a steep edge they take in its tail.", "The rest of the states lies in shells that aren't named, such as most elements' outer s, or in no orbital, as between the atoms. Most metals' empty p shells aren't projected on, so their neighbours' counts and shares take in part of that weight.", "The empty d shell of Ba is projected on for the shares, and not for the counts.", "The d shell of Ba is wide enough to take in part of the neighbours' states, so its weight at the Fermi level can be too high.", "These states are calculated without spin–orbit coupling, which would split Ba 5p."], "values": {"filled_shells": {"Ba 5p": {"electrons_per_atom": 6.0, "centre_eV": -14.02, "lower_mark_eV": -14.4, "upper_mark_eV": -13.7}, "Rh 4d": {"electrons_per_atom": 9.1, "centre_eV": -1.77, "lower_mark_eV": -2.1, "upper_mark_eV": -1.4}, "Ag 4d": {"electrons_per_atom": 9.9, "centre_eV": -4.77, "lower_mark_eV": -4.8, "upper_mark_eV": -4.7}}, "states_at_the_fermi_level_per_eV_per_atom": 0.44, "mean_states_per_eV_per_atom_in_ranges_from_the_fermi_level": {"−1.5 to 0 eV": 0.67, "−0.3 to 0 eV": 0.66, "0 to 0.3 eV": 0.56, "0 to 1.5 eV": 0.89}, "shares_at_the_fermi_level_percent": {"Ba 5d": 61, "Rh 4d": 5, "the rest": 34}, "states_at_the_fermi_level_per_eV_per_atom_of_its_element": {"Ba 5d": 0.45, "Rh 4d": 0.11, "Ag 4d": 0.01}}, "structure": {"cell": {"a": 9.228, "b": 4.522, "c": 9.776, "beta": 101.88}, "sites": [["Ba", "2e", 0.0659, 0.25, 0.3381], ["Ba", "2e", 0.2539, 0.25, 0.9626], ["Ba", "2e", 0.6135, 0.25, 0.3655], ["Rh", "2e", 0.1798, 0.25, 0.68], ["Ag", "2e", 0.6718, 0.25, 0.7533]], "relaxed_in": "r²SCAN", "starting_structure": "a calculated one from the Alexandria database"}, "ground_state": {"method": "r²SCAN", "program": "our DFT code", "energy_above_hull_meV_per_atom": 38, "magnetic_order": "none"}, "notes_on_the_results": {"notes": ["Within 1.5 eV of the Fermi level the density of states, per eV and atom and averaged over about 0.1 eV, is highest (2.00) at the lower end of that range. Within 1.5 eV of the Fermi level it is lowest (0.22) at −0.70 eV."]}, "run_times": {"this_property": ["Our DFT code, r²SCAN single point with density of states, 2 runs (10 atoms, 128 k-points, 840-point k-mesh for the density of states): 52 to 58 s each on 16 vCPUs (AMD EPYC).", "Of these, the runs added for the analysis of the shells (methods run: r²SCAN) used 15 vCPU-minutes.", "Of these, the runs added for the analysis of the Fermi level (methods run: r²SCAN) used 14 vCPU-minutes.", "A calculation may also rest on runs that weren't added for it."]}}